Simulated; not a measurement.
{"property": "formation energy and charge levels of a defect in a 2D semiconductor or insulator", "host": "monolayer WS₂ (2H) under 4% biaxial tension", "formula": "WS2", "defect": "an adatom of Cl", "symbol": "Cl_ad", "series": ["Adatoms on monolayer WS₂ under 4% biaxial tension, with what is put in changing", "Cl_ad in monolayer WS₂, with the biaxial strain changing"], "method": "Plane-wave PAW DFT in our DFT code, on a free-standing monolayer that repeats only in its plane, with no symmetry and no vibrations. r²SCAN+rVV10 made 78 rough relaxations in a cell of 48 sites at one k-point, from different sites, remade bonds, random moves and net spins, and from the lowest neutral shapes among 120 relaxations in the learned potential PET-MAD and in another. r²SCAN+rVV10 relaxed the lowest few at each charge in the main cell of 108 sites at Γ, and HSE06, which has no dispersion here, relaxed the lowest few of those, and each charge's shape at the next. r²SCAN+rVV10 also tried HSE06's lowest. rev-vdW-DF2 relaxed only r²SCAN+rVV10's lowest, or failing that HSE06's. Each of these three functionals has its own lattice, which is strained and held. Forces were brought under 0.025 eV/Å. The charges from −2 to +2 were tried. The screened hybrid is a single point on HSE06's structure. It is r²SCAN with a share of exact exchange that follows the sheet's calculated screening, from 6% at short range to 100% at long range. Spin–orbit coupling is only in the values that name it, which are single points with any moment along the normal. Each listed charge's lowest state in the main cell was tested by our DFT code's search for lower electronic states. A charged cell is corrected to a lone defect by our own form of the dielectric-slab correction (after Komsa and others, Phys. Rev. X 4, 031044), with r²SCAN+rVV10's static polarisabilities and the far atoms' potentials. VASP 6.6.1 repeated r²SCAN+rVV10's structures as single points.", "lab_check_and_known_error": "This kind missed its lab check for levels, sites and ionisation energies, and passed it for the type of doping. The levels were measured by tunnelling in Mo and W dichalcogenides on substrates, while these sheets are free, and are themselves uncertain by 0.1 to 0.35 eV. With spin–orbit shifts added, HSE06's one-electron levels missed 21 measured depths by 0.30 eV on average (14% of the gap, against a mark of 10%), mostly by being shallower, and ordered 87% of clearly different pairs rightly. Its charge transition levels missed 12 by 0.29 eV (15%), the screened hybrid's by 0.27 (14%), and both ordered only 55% rightly. HSE06 had the measured type of doping in 24 of 26 cases, and the site, shape or spin in 10 of 14, some of them measured on thicker crystals, and two hosts' ionisation energies missed by 3% on average. Before doubtful measurements were set aside those were 25 of 29, 10 of 15 and, for three hosts, 6%. No formation energy was checked against a measurement. In r²SCAN+rVV10, and mostly in Mo and W dichalcogenides, a cell about twice as large moved formation energies and levels by 0.02 eV on average (under 1% of the mean energy or gap), though a shallow carrier's can move by 0.2. In that functional VASP repeated 49 formation energies to 0.02 eV on average (0.7% of their mean size), and 99 levels to under 0.01 eV (0.3% of the gap). In 59 cases from across this kind, a search with three times the starts found an HSE06 state that was over 0.1 eV lower (4% of a typical gap) at 10 of 195 charges, by up to 0.85 eV, though at none in a Mo or W dichalcogenide.", "definitions": "A defect counts as named while its guests stay near their sites and no other atom leaves its own by most of a bond. Other defects of the same atoms, such as swaps, weren't searched in full. Charge transition levels are thermodynamic, between the lowest shapes and spins found at each charge, and include the weakly screened energy of charging a sheet in vacuum. Of the band gaps, only the screened hybrid's and G₀W₀'s have that energy too, so a level just beyond another method's edge (a negative depth) can be inside a free sheet's gap. The screened hybrid's depths can be a few tenths of an eV too large, as its gap is mostly wider than G₀W₀'s and lacks spin–orbit coupling. A substrate or a dielectric would narrow the gap, and make donors and acceptors shallower. A carrier spreads over the cell if its mean weight on the outer half of the atoms is over 60% of that on all. A charge that is only such a carrier isn't counted, and a method that doesn't hold a charge has no value for its levels. A defect that is positive at mid-gap acts as a donor, and one that is negative as an acceptor, while a neutral one may still be a deep trap. There two charges are given where a level lies within 0.1 eV, and a neutral defect's spread carrier counts as given up. The screening length is 2π times the in-plane polarisability. One-electron levels are Kohn–Sham eigenvalues above that method's valence band, aligned by the far atoms with no charge correction. They're among the ten bands on either side of the last filled one, less those that spread over the cell. Without spin or spin–orbit coupling each holds two electrons. HSE06's solid reservoirs have r²SCAN+rVV10's cells, which are scaled to its own minimum unless they hold layers, chains or molecules. In a limit that is rich in one of the host's elements, the monolayer sets the other's, and no further compound is considered. A method in which the monolayer is unstable against its elements has no such limits. Heights count from the bent sheet, and nearest atoms are in Å from the defect's middle, with z along the normal. Moments are Hirshfeld's. A small v is a vacancy.", "notes": ["At the charge +2, r²SCAN+rVV10 didn't hold a further hole at the defect.", "At the charge -2, r²SCAN+rVV10 didn't hold a further electron at the defect.", "In HSE06 the charge +1 is stable over less than 0.15 eV, which is within the method's error."], "host_values": {"lattice_constants_Å": {"HSE06": [3.285], "r²SCAN+rVV10": [3.297], "rev-vdW-DF2": [3.3]}, "bonds_in_HSE06_Å": {"W–S": [2.43]}, "band_gap_eV": {"HSE06": 1.38, "screened hybrid": 1.91, "r²SCAN+rVV10": 1.02, "rev-vdW-DF2": 1.01, "r²SCAN+rVV10 with spin–orbit coupling": 0.99}, "valence_band_from_the_vacuum_eV": {"HSE06": -5.89, "screened hybrid": -6.17, "r²SCAN+rVV10": -5.69, "rev-vdW-DF2": -5.74, "r²SCAN+rVV10 with spin–orbit coupling": -5.67}, "static_screening_length_in_r²SCAN+rVV10_Å": 41.2, "formation_energy_eV_per_formula_unit": {"HSE06": -2.58, "r²SCAN+rVV10": -2.39, "rev-vdW-DF2": -2.34}}, "formation_energy_when_neutral_eV": {"from Cl₂ gas": {"HSE06": 0.77, "r²SCAN+rVV10": 0.47, "rev-vdW-DF2": 0.44, "r²SCAN+rVV10 in VASP": 0.48}}, "energy_released_as_the_free_neutral_atom_joins_the_sheet_eV": {"HSE06": 0.53, "r²SCAN+rVV10": 0.84, "rev-vdW-DF2": 0.98}, "charge_with_the_Fermi_level_at_mid_gap": {"HSE06": "0", "screened hybrid": "0", "r²SCAN+rVV10": "0", "rev-vdW-DF2": "0"}, "charges_stable_within_the_gap": {"HSE06": [1, 0, -1], "screened hybrid": [1, 0, -1]}, "charge_transition_levels": [{"transition": "(+1/0)", "from_the_vacuum_eV": {"HSE06": -5.77, "screened hybrid": -5.83, "r²SCAN+rVV10": -5.8, "rev-vdW-DF2": -5.88, "r²SCAN+rVV10 with spin–orbit coupling": -5.8, "r²SCAN+rVV10 in VASP": -5.81}, "above_the_valence_band_eV": {"HSE06": 0.11, "screened hybrid": 0.33, "r²SCAN+rVV10": -0.11, "rev-vdW-DF2": -0.15, "r²SCAN+rVV10 with spin–orbit coupling": -0.13}, "below_the_conduction_band_eV": {"HSE06": 1.26, "screened hybrid": 1.58, "r²SCAN+rVV10": 1.13, "rev-vdW-DF2": 1.15, "r²SCAN+rVV10 with spin–orbit coupling": 1.11}}, {"transition": "(0/-1)", "from_the_vacuum_eV": {"HSE06": -4.79, "screened hybrid": -4.85, "r²SCAN+rVV10": -4.88, "rev-vdW-DF2": -5.0, "r²SCAN+rVV10 with spin–orbit coupling": -4.88, "r²SCAN+rVV10 in VASP": -4.87}, "above_the_valence_band_eV": {"HSE06": 1.09, "screened hybrid": 1.32, "r²SCAN+rVV10": 0.81, "rev-vdW-DF2": 0.74, "r²SCAN+rVV10 with spin–orbit coupling": 0.79}, "below_the_conduction_band_eV": {"HSE06": 0.29, "screened hybrid": 0.59, "r²SCAN+rVV10": 0.2, "rev-vdW-DF2": 0.27, "r²SCAN+rVV10 with spin–orbit coupling": 0.19}}], "agreement_of_the_methods": "HSE06, r²SCAN+rVV10 and rev-vdW-DF2 agree on the sign of the formation energy from the elements, and span 0.33 eV, or 43% of the largest. HSE06, screened hybrid, r²SCAN+rVV10 and rev-vdW-DF2 agree on its charge at mid-gap. From the vacuum, the 4 functionals' (+1/0) levels span 0.11 eV, or 8% of HSE06's gap. From the vacuum, the 4 functionals' (0/-1) levels span 0.21 eV, or 15% of HSE06's gap.", "states": [{"charge": 1, "method": "HSE06", "net_spin_μB": 0, "structure": "One Cl lies 1.87 Å beyond the sheet's outer plane of atoms, in line with a site of S along the normal, with 1 S at 2.01 Å.", "Bader_charges_e": ["Cl -0.15"], "one_electron_levels_in_the_gap_eV": {"HSE06": ["1.36: empty, 43% on S, 31% on W, 26% on Cl"], "r²SCAN+rVV10 with spin–orbit coupling": ["0.77 (×2): empty"]}, "charge_correction_eV": 0.77, "nearest_atoms": ["Cl 0.00 0.00 3.39", "S 0.00 0.00 1.38", "S 1.65 -2.87 1.53", "S 3.31 0.00 1.53", "S 1.65 2.88 1.53", "S -1.66 -2.87 1.53", "S -1.66 2.88 1.53", "S -3.32 0.00 1.53"]}, {"charge": 0, "method": "HSE06", "net_spin_μB": 1, "structure": "One Cl lies 2.45 Å beyond the sheet's outer plane of atoms, in line with a site of S along the normal, with 1 S at 2.49 Å.", "largest_moments_μB": ["Cl 0.56", "S 0.20"], "Bader_charges_e": ["Cl -0.32"], "one_electron_levels_in_the_gap_eV": {"HSE06": ["1.12: down, empty, 46% on Cl, 32% on S, 22% on W"], "r²SCAN+rVV10 with spin–orbit coupling": ["0.66: empty"]}, "nearest_atoms": ["Cl 0.00 0.00 3.97", "S 0.01 -0.04 1.48", "S -1.64 2.81 1.52", "S 1.65 2.81 1.52", "S -3.28 -0.05 1.52", "S 3.30 -0.05 1.52", "S -1.64 -2.90 1.52", "S 1.66 -2.90 1.52"]}, {"charge": -1, "method": "HSE06", "net_spin_μB": 0, "structure": "One Cl lies 2.42 Å beyond the sheet's outer plane of atoms, in a hollow, with 3 S at 3.06 Å. No covalent bond's length joins the Cl to the sheet.", "Bader_charges_e": ["Cl -0.73"], "one_electron_levels_in_the_gap_eV": {"HSE06": ["0.36 (×2): filled, 88% on Cl, 8% on S", "0.47: filled, 67% on Cl, 18% on S, 15% on W"], "r²SCAN+rVV10 with spin–orbit coupling": ["0.36 (×2): filled", "0.47 (×4): filled"]}, "charge_correction_eV": 0.97, "nearest_atoms": ["Cl 0.00 0.00 3.94", "S 0.00 -1.88 1.53", "S 1.63 0.95 1.53", "S -1.64 0.95 1.54", "W 1.63 -0.94 0.01", "W -1.64 -0.94 0.01", "W 0.00 1.89 0.01"], "next_states_found": [{"higher_by_eV": {"HSE06": 0.14}, "net_spin_μB": 0, "structure": "One Cl lies 2.58 Å beyond the sheet's outer plane of atoms, in line with a site of W along the normal, with 3 S at 3.17 and 3.19 (×2) Å and 1 W at 4.10 Å. No covalent bond's length joins the Cl to the sheet."}]}], "run_times": ["r²SCAN+rVV10 single point in our DFT code (48 atoms): 14 s on 4 vCPUs (AMD EPYC).", "r²SCAN+rVV10 rough relaxations of the search, up to eight in turn, in our DFT code, 17 runs (49 atoms): 48 to 6,363 s each on 4 vCPUs (AMD EPYC 9755).", "relaxations with a learned potential, and not DFT (49 atoms): 6 s on one shared H100.", "relaxations with the learned potential PET-MAD, and not DFT (49 atoms): 119 s on 16 vCPUs (AMD EPYC).", "r²SCAN+rVV10 single point in our DFT code, 5 runs (108 to 109 atoms): 31 to 125 s each on 16 vCPUs (AMD EPYC, AMD EPYC 9755, Intel Xeon, Intel Xeon 6975P-C).", "r²SCAN+rVV10 relaxation in our DFT code, 8 runs (109 atoms): 69 to 3,517 s each on 16 vCPUs (AMD EPYC 9755, Intel Xeon 6975P-C).", "HSE06 single point in our DFT code (108 atoms): 100 s on 16 vCPUs (AMD EPYC).", "HSE06 relaxation in our DFT code, 9 runs (109 atoms): 11 to 42 s each on one H100.", "HSE06 search for a lower electronic state in our DFT code, 3 runs (109 atoms): 28 to 39 s each on one H100.", "r²SCAN+rVV10 search for a lower electronic state in our DFT code, 3 runs (109 atoms): 218 to 508 s each on 16 vCPUs (AMD EPYC 9755, Intel Xeon 6975P-C).", "screened hybrid single point in our DFT code (108 atoms): 735 s on 16 vCPUs (AMD EPYC).", "screened hybrid single point with a search for a lower electronic state in our DFT code, 3 runs (109 atoms): 31 to 68 s each on one H100.", "rev-vdW-DF2 single point in our DFT code (108 atoms): 43 s on 16 vCPUs (Intel Xeon).", "rev-vdW-DF2 relaxation with a search for a lower electronic state in our DFT code, 3 runs (109 atoms): 81 to 197 s each on 16 vCPUs (Intel Xeon 6975P-C).", "r²SCAN+rVV10 spin–orbit single point in our DFT code (108 atoms): 14 s on one H100.", "r²SCAN+rVV10 spin–orbit single point with a search for a lower electronic state in our DFT code, 3 runs (109 atoms): 16 to 29 s each on one H100."]}